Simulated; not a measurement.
{"formula": "Rb3Cu2Cl7", "space_group": "Ccce", "property": "refractive index and optical absorption", "method": {"name": "r²SCAN+rVV10 by independent particles, moved to HSE06's gap, without excitons, local fields, phonons or spin–orbit coupling", "program": "dft", "known_error": "We have no test on magnets, and in our tests on 54 other crystals with direct gaps over 1.2 eV, it missed the refractive index measured below the gap by 3% on average."}, "notes": ["The onsets share the error of HSE06's gap. In our tests on 44 magnetic insulators of 3d metals, HSE06 missed the measured gap, mostly an edge of absorption, by 0.7 eV on average, and was usually too wide.", "Coordinates of k are in the reciprocal axes of the conventional cell.", "The remaining notes are on the crystal's structure and ground state.", "Without a U, the gap in r²SCAN+rVV10 of a compound with moments on an open d shell can be several times too narrow.", "r²SCAN+rVV10 can choose the wrong magnetic order, or give one to a crystal that really has none."], "caution": "Some of these results are doubtful; see the notes after them.", "structure": {"origin_choice": 2, "cell": {"a": 7.052, "b": 24.9, "c": 7.052}, "sites": [["Rb", "4a", 0, 0.25, 0.25], ["Rb", "8f", 0, 0.0703, 0.25], ["Cu", "8f", 0, 0.6543, 0.25], ["Cl", "4b", 0, 0.25, 0.75], ["Cl", "8f", 0, 0.5603, 0.25], ["Cl", "16i", 0.2255, 0.1572, 0.5245]], "relaxed_in": "r²SCAN+rVV10", "starting_structure": "a measured one from the Crystallography Open Database"}, "values": {"refractive_index_at_long_wavelengths": 2.01, "electronic_permittivity": 4.04, "refractive_index_at_589_nm": 2.3, "refractive_index_at_589_nm_by_polarisation": {"along a": 2.23, "along b": 2.44, "along c": 2.23}, "birefringence_at_long_wavelengths": 0.139, "birefringence_at_589_nm": 0.215, "abbe_number": null, "onset_of_direct_absorption_at_1_per_μm_eV": 2.48, "onset_above_band_gap_eV": 0.06, "onset_of_direct_absorption_at_10_per_μm_eV": 2.75, "direct_absorption_at_589_nm_per_μm": 0, "efficiency_of_an_ideal_solar_cell_0.5_μm_thick_by_direct_absorption_percent": 12.7}, "ground_state": {"method": "r²SCAN+rVV10", "program": "dft", "energy_above_hull_meV_per_atom": 0, "magnetic_order": "antiferromagnetic"}, "notes_on_the_results": {"notes": ["Every transition is moved up by 1.69 eV, which makes the least direct gap 2.44 eV, as in HSE06. That is also its band gap, to within 0.02 eV.", "The transition across r²SCAN+rVV10's least direct gap, at the zone-boundary point k = (0, 1, 0), is forbidden or nearly so: its Kane energy 2|p|²/m is under 0.01 eV. No transition at that point up to 3.0 eV higher has a mean Kane energy of 1 eV.", "The polarisations' onsets lie close together: their spread, from where one reaches 1 per μm to where all do, is 0.08 eV.", "Up to 9 eV, the mean ε₂, smoothed, has peaks of 11 at 3.0 eV and 1.1 at 5.8 eV.", "The mean index rises by 0.5645 from 656 to 486 nm, for an Abbe number of 2.3, which doesn't count, since the crystal absorbs at or near those wavelengths.", "Sunlight (AM1.5G) offers 7.3 mA/cm² above the band gap of 2.42 eV, of which a film 500 nm thick on a mirror, with no reflection at its front, absorbs 6.5. With only the radiative loss of a perfect absorber with that gap, a film's efficiency would be 12.7%. That is as uncertain as the absorption near the edge.", "The shift exceeds the gap that it corrects, so the strength of the absorption near the edge is uncertain. Where that absorption is strong, the index is uncertain too, even at long wavelengths. In a magnet one shift for all transitions is crude, and those within an ion's own shell, which colour many such crystals, are missing."]}, "run_times": {"this_property": ["HSE06 single point with band energies (24 atoms, 15 k-points, bands at 7 k-points, spin-polarised): 4.1 min on 16 vCPUs (AMD EPYC).", "r²SCAN+rVV10 single point with independent-particle optics, 2 runs (24 atoms, 64 k-points, spin-polarised): 2.5 min (1 k-point for the optics, 36 empty bands) and 30 min (112 empty bands) on 16 vCPUs (AMD EPYC).", "Together these used 9.6 vCPU-hours."]}}